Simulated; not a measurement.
{"formula": "BaMg2Ru2O7", "space_group": "I4/mmm", "property": "plasma frequency and Fermi velocity", "method": {"name": "r²SCAN", "program": "The DFT code and BoltzTraP2 26.3.1", "known_error": "In our tests on 28 metals, its plasma frequencies missed the measured ones by 13% in the median and were mostly too high, most of all in the magnets Fe and FeSn, at 1.7 and 2.6 times the measured."}, "notes": ["BoltzTraP2 interpolated the bands from 507 irreducible k-points. The sums over the Fermi surface are at 300 K, without spin–orbit coupling. The plasma frequency is Drude's, unscreened. All electrons are taken to have one mean free path λ, which isn't calculated. Correlations that make electrons heavier are left out.", "These are the figures of the magnetic order that is given, and can change much with that order.", "The remaining notes are on the crystal's structure and ground state.", "Without a U, r²SCAN can turn an insulating oxide or halide with moments into a metal.", "r²SCAN can give a metal moments that are too large, or that the real one lacks, and can choose the wrong order."], "caution": "Some of these results are doubtful; see the notes after them.", "structure": {"cell": {"a": 4.04, "c": 16.833}, "sites": [["Ba", "2a", 0, 0, 0], ["Mg", "4d", 0, 0.5, 0.25], ["Ru", "4e", 0, 0, 0.3845], ["O", "2b", 0, 0, 0.5], ["O", "4e", 0, 0, 0.2654], ["O", "8g", 0, 0.5, 0.1229]], "relaxed_in": "r²SCAN", "starting_structure": "a calculated one from the Alexandria database"}, "values": {"plasma_frequency_eV": 2.94, "rms_fermi_velocity_1e5_m_per_s": 4.98, "resistivity_times_mean_free_path_1e-16_ohm_m2": 28.9, "lowest_plasma_frequency_eV": 0.05, "highest_plasma_frequency_eV": 3.6, "resistivity_times_mean_free_path_along_best_axis_1e-16_ohm_m2": 19.3, "resistivity_times_mean_free_path_along_worst_axis_1e-16_ohm_m2": null}, "ground_state": {"method": "r²SCAN", "program": "dft", "energy_above_hull_meV_per_atom": 68, "magnetic_order": "antiferromagnetic", "kind_of_order_is_decided_in_this_method": false}, "notes_on_the_results": {"notes": ["The plasma frequency is 3.60 eV in the ab plane and 0.05 along c, with a root mean square of 2.94. On their own k-mesh, these sums have 0.15 states per eV and atom at the Fermi level.", "The resistivity times λ is 19.3 × 10⁻¹⁶ Ω m² in the ab plane and 84000 along c, with a harmonic mean of 28.9. A product of over 999 isn't given as a value, since it is only rough, and the k-mesh's noise can make it far too low.", "A plasma frequency under 0.2 eV may be mostly the k-mesh's noise.", "The remaining notes are on the crystal's structure and ground state.", "The magnetic order is undecided, since the lowest states are too close to rank with confidence.", "The ground state leaves out spin–orbit coupling, which is strong on Ru, and can change or remove the moments, and with them the order and any gap."]}, "run_times": {"this_property": ["r²SCAN single point with band energies, 8 runs (24 atoms, 288 k-points, spin-polarised): from 45 s (bands at 40 k-points) to 3.0 min (bands at 320 k-points) on 16 vCPUs, summing to 12 min.", "BoltzTraP2, band interpolation and Boltzmann transport, 4 runs (24 atoms, 24 bands): from 6 s (40 irreducible k-points) to 10 s (507 irreducible k-points) on 4 vCPUs (AMD EPYC), summing to 29 s.", "Together these used 3.1 vCPU-hours."]}}